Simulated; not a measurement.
{"formula": "Ni3Cu2Zn2", "space_group": "C2/m", "property": "electric field gradients and quadrupole couplings", "method": {"name": "r²SCAN", "program": "our DFT code", "known_error": "In our tests on 74 crystals, 83 quadrupole couplings of various elements lay typically 10% from the measured ones, and within 25% four times in five, though small ones can be far off."}, "notes": ["The gradients are for atoms at rest. Vzz is the tensor's principal value of largest size. A coupling is the size of eQVzz/h, for the isotope's tabulated quadrupole moment Q (Stone, IAEA, INDC(NDS)-0833, 2021). A site's number counts its element's sites in the structure's order."], "caution": "Some of these results are doubtful; see the notes after them.", "values": {"sites": {"Ni1": {"Vzz_1e21_V_per_m2": -1.13, "asymmetry": 0.57, "isotope": "61Ni", "quadrupole_coupling_size_MHz": 4.41, "highest_NQR_line_MHz": 2.32}, "Ni2": {"Vzz_1e21_V_per_m2": -0.77, "asymmetry": 0.37, "isotope": "61Ni", "quadrupole_coupling_size_MHz": 3.0, "highest_NQR_line_MHz": 1.53}, "Cu": {"Vzz_1e21_V_per_m2": -1.64, "asymmetry": 0.99, "isotope": "63Cu", "quadrupole_coupling_size_MHz": 8.74, "highest_NQR_line_MHz": 5.03}, "Zn": {"Vzz_1e21_V_per_m2": -1.52, "asymmetry": 0.82, "isotope": "67Zn", "quadrupole_coupling_size_MHz": 4.49, "highest_NQR_line_MHz": 1.22}}}, "structure": {"cell": {"a": 10.796, "b": 2.553, "c": 6.197, "beta": 110.72}, "sites": [["Ni", "2a", 0, 0, 0], ["Ni", "4i", 0.288, 0, 0.8573], ["Cu", "4i", 0.1429, 0, 0.425], ["Zn", "4i", 0.4226, 0, 0.2727]], "relaxed_in": "r²SCAN", "starting_structure": "a calculated one from the Alexandria database"}, "ground_state": {"method": "r²SCAN", "program": "our DFT code", "energy_above_hull_meV_per_atom": 71, "magnetic_order": "none"}, "notes_on_the_results": {"notes": ["By Löwdin's projections, Cu's d orbitals hold 9.79 electrons, and dxy + dx²−y² − (dxz + dyz)/2 − dz² is 0.00, with z along the axis of Vzz. These counts move charge from anions to cations, so they compare only between sites with like neighbours, and to about 0.03 electron. A positive imbalance makes Vzz more positive, but uneven p orbitals, which aren't counted, often outweigh it.", "The gradient at Ni1 and Ni2 is less sure than the known error says. In our repeats of gradients over 0.3 × 10²¹ V/m² that passed our other checks, our DFT code's and VASP's sizes differed by over a quarter at 17 of 48 sites of Ni and 12 of 44 of Ir, against 4% of all others.", "At Ni1, Ni2 and Zn, a coarser mesh of k-points may change the gradient by up to a quarter, or by 0.04 × 10²¹ V/m² where it is small.", "Where the asymmetry is near 1, Vzz's sign and axis say little."]}, "run_times": {"this_property": ["Our DFT code, r²SCAN single point with electric field gradients, 2 runs (7 atoms): 40 s (2,400 k-points) and 99 s (5,082 k-points) on 16 vCPUs (Intel Xeon).", "Our DFT code, r²SCAN single point (7 atoms, 1,120 k-points): 94 s on 4 vCPUs (Intel Xeon).", "Together these used 43 vCPU-minutes."]}}